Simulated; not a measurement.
{"formula": "HfIn", "space_group": "C2/m", "property": "relaxed structure and formation energy", "method": {"name": "r²SCAN", "program": "dft", "known_error": "On alloys and other crystals with few anions or none in our tests, it missed measured formation enthalpies by 0.05 eV per atom and volumes by 1.5% on average. Its competing phases and elements may have used any of our builds. Put on one zero, their energies agreed within 0.13 meV per atom in nine of ten, but about one magnetic run in fifty ended in another state."}, "notes": ["A learned potential took the relaxation's first steps, and DFT finished it. No distortion of lower symmetry was looked for, except any that an order of spins or orbitals brings, so the crystal may be unstable against one.", "The values with spin–orbit coupling rest on a further run, with no atom moved. All the others leave it out.", "The hull is built from a list of measured and predicted phases of these elements, in the same method. Most of those were relaxed by a learned potential and then loosely by DFT, which in a few left the potential's cell as it was.", "In our tests the cohesive energies of 22 transition metals missed by 0.4 eV per atom on average, and a compound carries its elements' errors in proportion.", "The states at the Fermi level are averaged over about 0.1 eV.", "The formation energy is relative to hcp Hf and tetragonal In."], "structure": {"cell": {"a": 11.281, "b": 3.232, "c": 5.274, "beta": 114.78}, "sites": [["Hf", "4i", 0.1271, 0, 0.4408], ["In", "4i", 0.3759, 0, 0.0577]], "relaxed_in": "r²SCAN", "before_relaxation": {"source": "a calculated one from the Alexandria database", "space_group": "C2/m", "cell": {"a": 11.347, "b": 3.241, "c": 5.312, "beta": 114.82}, "sites": [["Hf", "4i", 0.1279, 0, 0.4435], ["In", "4i", 0.3763, 0, 0.0564]]}}, "values": {"formation_energy_eV_per_atom": -0.204, "energy_above_hull_meV_per_atom": 53, "cohesive_energy_eV_per_atom": 4.58, "band_gap_eV": 0.0, "states_at_fermi_level_per_eV_per_atom": 0.5, "unenhanced_sommerfeld_coefficient_mJ_per_K2_per_mol_of_atoms": 1.19, "density_g_per_cm3": 11.16, "volume_Å3_per_atom": 21.82, "magnetic_order": "none", "formation_energy_with_spin_orbit_eV_per_atom": -0.207, "band_gap_with_spin_orbit_eV": 0.0, "states_at_fermi_level_with_spin_orbit_per_eV_per_atom": 0.51, "dimensions_of_bonding": 3, "is_polar": false, "nearest_neighbours_Å": {"Hf–Hf": 3.04, "Hf–In": 3.07}, "neighbours": {"Hf": "5 Hf (2 at 3.04, 1 at 3.18 and 2 at 3.23 Å) and 7 In at 3.07 to 3.29 Å [anticuboctahedron]", "In": "7 Hf at 3.07 to 3.29 Å and 5 In (3 at 3.10 and 2 at 3.23 Å) [anticuboctahedron]"}, "lowest_mixture_of_other_formulas": [{"formula": "Hf5In3", "space_group": "P4/mmm", "share_of_atoms": 0.632, "formation_energy_eV_per_atom": -0.231, "structure_is_from": "Alexandria"}, {"formula": "Hf2In5", "space_group": "P4/mbm", "share_of_atoms": 0.368, "formation_energy_eV_per_atom": -0.251, "structure_is_from": "the Materials Project"}], "energy_above_that_mixture_meV_per_atom": 34}, "notes_on_the_results": {"notes": ["The crystal lies 53 meV per atom above another structure of this formula, one built by analogy with a form of ZrIn, in space group P4/mmm. That structure has a formation energy of −0.257 eV per atom and 21.3 Å³ per atom, and is listed with 2 atoms in its primitive cell. On its own mesh of k-points, that structure's gap is zero in r²SCAN.", "No lower state came from starting with parallel spins."]}, "run_times": {"relaxation_and_ground_state": ["The learned potential PET-MAD, first guess at the structure, which DFT may not use (4 atoms): 9 s on 4 vCPUs (Intel Xeon).", "r²SCAN single point, 4 runs (4 atoms): from 6 s (384 k-points, light settings) to 10 s (384 k-points, spin-polarised, light settings) on 4 vCPUs (AMD EPYC), summing to 33 s.", "r²SCAN relaxation (4 atoms, 432 k-points, 6 steps): 15 s on 4 vCPUs (AMD EPYC).", "r²SCAN relaxation (4 atoms, 3,000 k-points, 6 steps): 96 s on 16 vCPUs (Intel Xeon).", "r²SCAN single point with band energies (4 atoms, 512 k-points, bands at 719 k-points): 5 s on 16 vCPUs (AMD EPYC).", "r²SCAN single point with density of states (4 atoms, 1,800 k-points): 10 s on 16 vCPUs (AMD EPYC).", "r²SCAN+SOC single point with density of states (4 atoms, 1,800 k-points): 31 s on 16 vCPUs (AMD EPYC).", "Together these used 42 vCPU-minutes."]}}